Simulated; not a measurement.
{"step": "MoCp2Cl2* + Si* → MoCp2Cl* + SiCl*", "covered_by": "Si*, 20 in the cell, or 11.4 a nm²", "abbreviations": {"Cp": "cyclopentadienyl, C5H5"}, "face": "Mo(110)", "about": "Part of a network of reactions for the thermal atomic layer deposition of Mo on itself. The slab was cut from the crystal at rev-vdW-DF2's lattice (a = 3.149 Å), and is 6.7 Å thick, with its lowest 50% of atoms held. In rev-vdW-DF2's tests of this slab with Cl, CO and an adatom, a finer k-mesh than the energies' moved an energy of adsorption by up to 0.03 eV (1.5%), a wider cell (where the site was the same) by 0.02 eV (0.8%), and more held layers by 0.02 eV (0.9%), where the percentages are of those energies' mean size. ", "method": "Plane-wave PAW DFT in our DFT code. rev-vdW-DF2 made the structures and vibrations, from starts that learned potentials proposed, and r²SCAN+rVV10, optB88-vdW and RPBE are single points on those structures. optB88-vdW is close kin to rev-vdW-DF2, so their agreement shows little. RPBE has no dispersion, so it binds large fragments too weakly, to the slab and to each other. A star marks what is adsorbed. Energies are electronic, with no zero-point energy unless they say so. PET-MAD ran with D3 dispersion. The slab is Mo100, with its lowest 50 atoms held, in a cell of 1.75 nm² by 30 Å, with a dipole correction. Its k-mesh is 2×2 shifted for structures and 3×3 for energies, which are extrapolated from a Gaussian smearing of 0.2 eV. Each energy had a search for lower electronic states. rev-vdW-DF2's also tested for a magnet, and the other methods have spin only where it found one. In a bond or a structure the slab's atoms are marked (s) and the layer's (l), and z is from the slab's highest atom under the layer alone. Atoms count as bonded within 1.22 times the sum of their covalent radii plus 0.1 Å, and hollows of different stacking aren't told apart. Wavenumbers are with the slab held still, so by the reduced mass the stretch of a bond to one of its atoms is too low, by up to about half where that atom is much the lighter. The layer is held still too, so the stretch of a heavy atom's bond to one of its light atoms can be several times too low. The layer serves as the surface. Its atoms stay near their places in the lowest arrangement found in which all touch the slab, and none of the slab's moves by over about 1.8 Å. Each energy is taken against that layer alone. Whatever the equation names is added to the whole layer. Whether such a layer would form, or last at a process's temperature, isn't tested here. Each reactant and product is at its lowest found, in a cell of its own with the whole layer. But MoCp2Cl2* was sought by landing the free molecule, so a lower form may lie behind a barrier. A path may pass through such a form, and the values still count from the given one.", "the_layer_alone_in_rev-vdW-DF2": {"copies_by_their_bonds": {"Si to 3 Mo": 12, "Si to 4 Mo": 8}, "contacts_of_bonding_length_between_copies": {"Si–Si": 28}}, "search": "The learned potential PET-MAD began 18 scans and 40 guesses with the bonds half made, and refined the lowest. DFT tried 3 of its lowest paths, and a lower one may exist. Moves between sites are taken to be faster than the step.", "known_errors": ["Against 15 barriers of small molecules on Ru, Rh, Ir and NiAl, derived from measurements (three are those of functionals that match molecular beams, one of them RPBE), the mean absolute error was 0.41 eV (46% of the mean size) in rev-vdW-DF2, 0.50 (55%) in r²SCAN+rVV10, 0.35 (39%) in optB88-vdW and 0.16 (18%) in RPBE. On average rev-vdW-DF2 put the 7 from the gas 0.56 eV (77%) too low, the 5 splittings on the surface 0.29 eV (31%) too low and the 3 recombinations 0.28 eV (22%) too high. In rev-vdW-DF2, 29 differences between them of over 0.2 eV (0.87 on average) were 58% off, and 86% had the right sign. So rev-vdW-DF2 missed our pass mark (0.2 eV and 25%, with differences under 50% off and 85% right in sign). RPBE met it. Trends between faces are barely tested. No measured case had a halogen, a precursor or a large ligand, or was on Mo or a silicide.", "In all 26 whole reactions that were checked against tabulated enthalpies (of metal halides, carbonyls and RuO₄), all four methods put the way from the gaseous precursor to the film too far uphill, by a mean 1.6 to 1.9 eV a molecule (47% to 57% of the mean size). Their spread doesn't show this error, and how it's shared among the steps is unknown.", "That check is of clean faces. Among spectators only two values were checked, water's binding among O on Ru and CO's barrier to burning among O on Rh (with 0.44 of a layer, against the measured 0.5), and the mean absolute error was 0.18 eV (20% of the mean size) in rev-vdW-DF2, 0.33 (37%) in r²SCAN+rVV10, 0.18 (21%) in optB88-vdW and 0.27 (30%) in RPBE. These are too few for a pass.", "A lower arrangement may exist. A fragment that is no step's reactant has seldom had such a start.", "Of 161 random states and tops on covered faces, a search twice as long from another seed found one lower by over 0.1 eV for 29 (18%), by 1.12 eV at most, and only a higher one for 25. It found one for 1 of the 2 that had none.", "In 14 random cases with no spin in the narrower cells, VASP's r²SCAN+rVV10 gave the saddles' heights over their two ends within 0.008 eV of this program's on average (1.0% of their mean size), and 0.04 eV at worst."], "outcome": "The top is a saddle that was converged on DFT's forces, with a negative curvature along its mode. DFT relaxations from its two sides gave the structures before and after it. Those could stop at 0.05 eV/Å, so either may be a shelf and no true minimum.", "top_above_the_reactants_eV": {"covered": {"rev-vdW-DF2": 0.77, "r²SCAN+rVV10": 1.04, "optB88-vdW": 0.73, "RPBE": 0.32, "range": "0.72 eV, 101% of their mean size (0.31 eV without RPBE)"}, "clean": {"rev-vdW-DF2": 1.34, "r²SCAN+rVV10": 1.37, "optB88-vdW": 1.28, "RPBE": 0.73}}, "rise_of_the_top_from_the_clean_face_eV": {"rev-vdW-DF2": 1.88, "r²SCAN+rVV10": 2.05, "optB88-vdW": 1.7, "RPBE": 0.92, "range": "1.13 eV, 69% of their mean size (0.35 eV without RPBE)", "signs": "agree"}, "rates": {"about": "By transition-state theory, at kT/h over the highest in free energy of the top and the two sides, with no tunnelling, diffusion or count of equivalent paths. Where two fragments meet, a constant is per site, and is to be multiplied by both coverages. The adsorbate's atoms vibrate harmonically on a rigid slab, with imaginary modes and those under 50 cm⁻¹ raised to that, which understates the entropy of what is loosely bound. They leave out the layer's own vibrations and the entropy of its arrangements. The products apart have no energy here, so no rise to them is counted.", "°C": [200, 300, 400], "forward": {"rev-vdW-DF2_zero_point_change_to_the_top_eV": -0.05, "rev-vdW-DF2_prefactor_over_the_top_at_300_°C_per_s": "4.1e+13", "log10_rate_constant_per_s": {"rev-vdW-DF2": [5.8, 7.2, 8.2], "r²SCAN+rVV10": [3.0, 4.9, 6.2], "optB88-vdW": [6.2, 7.6, 8.5], "RPBE": [10.6, 11.2, 11.6], "range": [7.6, 6.3, 5.4], "range_without_RPBE": [3.2, 2.7, 2.3]}}}, "in_rev-vdW-DF2": {"apart": {"MoCp2Cl2*": "Cl to 1 Si", "Si*": "Si to 2 Mo and 4 Si"}, "along_the_path": {"before": {"eV_against_the_top_on_the_structures_mesh": -0.31, "parting_Mo1–Cl23_Å": 2.47, "forming_Cl23–Si24_Å": 2.97, "bonded": "Si to 2 Mo and 4 Si"}, "top": {"eV_against_the_top_on_the_structures_mesh": 0.0, "parting_Mo1–Cl23_Å": 3.23, "forming_Cl23–Si24_Å": 2.22, "bonded": "Si to 2 Mo and 4 Si"}, "after": {"eV_against_the_top_on_the_structures_mesh": -0.06, "parting_Mo1–Cl23_Å": 4.14, "forming_Cl23–Si24_Å": 2.18, "bonded": "Si to 2 Mo and 4 Si"}}, "at_the_top": {"bonds_to_the_slab_Å": {"Si24–Si(l)": [2.43, 2.45, 2.48, 2.59], "Si24–Mo(s)": [2.78, 2.79]}, "own_bonds_Å": {"Mo1–C2": 2.33, "Mo1–C4": 2.37, "C2–C4": 1.42, "Mo1–C6": 2.31, "C4–C6": 1.42, "Mo1–C8": 2.26, "C6–C8": 1.44, "Mo1–C10": 2.27, "C2–C10": 1.43, "C8–C10": 1.44, "Mo1–C12": 2.34, "Mo1–C14": 2.37, "C12–C14": 1.42, "Mo1–C16": 2.3, "C14–C16": 1.42, "Mo1–C18": 2.25, "C16–C18": 1.44, "Mo1–C20": 2.27, "C12–C20": 1.43, "C18–C20": 1.44, "Mo1–Cl22": 2.4, "Cl23–Si24": 2.22}, "bader_charge_e": 0.21, "bader_charges_e": {"Mo1": 1.37, "C2": -0.12, "C4": -0.09, "C6": -0.13, "C8": -0.14, "C10": -0.14, "C12": -0.12, "C14": -0.09, "C16": -0.13, "C18": -0.14, "C20": -0.13, "Cl22": -0.58, "Cl23": -0.7, "Si24": 0.61}, "work_function_eV": {"the_layer_alone": 5.12, "with_it": 3.71}, "moment_of_the_cell_μB": 0.58, "wavenumbers_cm-1": "43i 23 26 32 47 54 58 62 70 113 121 153 178 183 188 271 277 295 310 334 335 338 375 413 569 580 581 585 774 777 797 804 811 817 822 824 841 849 876 903 909 917 977 980 995 1005 1034 1045 1056 1059 1103 1105 1241 1244 1333 1341 1353 1358 1402 1402 1415 1418 3109 3142 3145 3149 3153 3157 3159 3164 3169 3180", "structure_Å": "Mo1 0.00 0.00 6.89; C2 -0.86 -2.16 7.03; H3 -1.19 -2.65 6.12; C4 0.45 -2.22 7.58; H5 1.29 -2.76 7.15; C6 0.53 -1.35 8.69; H7 1.39 -1.20 9.33; C8 -0.79 -0.78 8.86; H9 -1.09 -0.14 9.68; C10 -1.65 -1.26 7.82; H11 -2.70 -1.05 7.69; C12 -0.26 2.06 5.81; H13 -0.57 2.08 4.77; C14 1.09 2.00 6.26; H15 1.96 1.98 5.62; C16 1.09 1.87 7.68; H17 1.97 1.84 8.32; C18 -0.28 1.88 8.10; H19 -0.62 1.89 9.13; C20 -1.13 1.97 6.94; H21 -2.21 2.04 6.92; Cl22 1.43 -0.77 5.13; Cl23 -2.33 -0.32 4.69; Si24 -2.56 -0.50 2.49; Mo(s) -3.88 -0.44 0.03; Mo(s) -1.22 -0.46 0.05; Si(l) -0.72 1.26 2.02; Si(l) -4.23 1.27 2.25; Si(l) -4.32 -2.19 2.08; Si(l) -0.87 -2.23 2.24"}}, "notes": ["The equation's Si* is a further atom on the whole layer, which is often bound more weakly than the layer's own, and its coverage isn't the layer's. Handing the same piece to the layer's own atoms is another step, the plain splitting.", "MoCp2Cl2* is bound differently on the clean face (Mo to 1 Mo; C to 2 Mo (×2); C to 1 Mo (×3); H to 1 Mo; Cl to 2 Mo; Cl to 1 Mo), so the two faces' values are of unlike states.", "MoCp2Cl2* is taken as it lands from the gas, with no full bond from its Mo to the slab. A form with one may be much lower, and may be the one in which it lands on another face.", "Some of the clean face's values are from a cell of another width."], "doubts": ["Some of these results are doubtful; see the notes after them."], "notes_on_the_results": {"doubts": ["MoCp2Cl2* moves an atom of the slab or the layer by 0.86 Å, so it doesn't simply lie on the face as that was cut.", "In rev-vdW-DF2 1 of 5 starts of MoCp2Cl2* on the clean face didn't stay as they were. The lowest of those became Mo(cyclo[CCHCHCHCH])CpCl* + Cl* + H*, 3.15 eV below the given state, which may be short-lived.", "On PET-MAD 28 of 64 starts of MoCp2Cl2* on the clean face broke up, so it may split as it lands. Its state is only the lowest that stayed whole."]}, "run_times": ["a search for a fragment's layers with the learned potential PET-MAD (137 atoms): 3,176 s on 16 vCPUs (AMD EPYC).", "anneals by molecular dynamics, and relaxations with a learned potential, and not DFT (120 atoms): 84 s on one shared H100.", "relaxations with a learned potential, and not DFT (120 atoms): 1 s on one shared H100.", "rev-vdW-DF2 relaxation of a slab in our DFT code, 5 runs (120 atoms): 150 to 259 s each on 16 vCPUs (AMD EPYC, Intel Xeon).", "rev-vdW-DF2 single point on a slab in our DFT code, with a search for lower electronic states, 2 runs (120 atoms): 283 to 469 s each on 16 vCPUs (AMD EPYC, Intel Xeon).", "a search for a fragment's poses with the learned potential PET-MAD (143 atoms): 1,174 s on 16 vCPUs (AMD EPYC).", "a search for a step's saddles with the learned potential PET-MAD (144 atoms): 2,429 s on 16 vCPUs (Intel Xeon).", "rev-vdW-DF2 search for a saddle and its ends in our DFT code, with the learned potential PET-MAD choosing the steps (144 atoms): 10,528 s on 16 vCPUs (Intel Xeon).", "a run of our DFT code that needed more memory, 2 runs (120 to 144 atoms): 249 to 296 s each on 16 vCPUs (AMD EPYC, Intel Xeon).", "rev-vdW-DF2 single point on a slab in our DFT code, with a search for lower electronic states, 2 runs (120 to 144 atoms): 517 to 638 s each on 32 vCPUs (AMD EPYC, Intel Xeon).", "r²SCAN+rVV10 single point on a slab in our DFT code, with a search for lower electronic states (120 atoms): 301 s on 16 vCPUs (AMD EPYC).", "optB88-vdW single point on a slab in our DFT code, with a search for lower electronic states (120 atoms): 123 s on 16 vCPUs (AMD EPYC).", "RPBE single point on a slab in our DFT code, with a search for lower electronic states (120 atoms): 168 s on 16 vCPUs (AMD EPYC).", "r²SCAN+rVV10 single point on a slab in our DFT code, with a search for lower electronic states (144 atoms): 410 s on 32 vCPUs (AMD EPYC).", "optB88-vdW single point on a slab in our DFT code, with a search for lower electronic states (144 atoms): 346 s on 32 vCPUs (Intel Xeon).", "RPBE single point on a slab in our DFT code, with a search for lower electronic states (144 atoms): 248 s on 32 vCPUs (AMD EPYC).", "rev-vdW-DF2 force constants of an adsorbate by finite differences in our DFT code, 4 runs (144 atoms): 1,796 to 4,070 s each on 16 vCPUs (AMD EPYC, Intel Xeon)."]}